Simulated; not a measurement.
{"formula": "Mo2NCl7", "space_group": "P-1", "property": "Bader charges", "method": {"name": "r²SCAN+U+rVV10 (U = 2.7 eV on Mo), with Bader's analysis of the density", "program": "our DFT code", "known_error": "In our tests on over 100 crystals, our DFT code's and VASP's mean charges of an element differed by 0.01 e in the median, and by about 0.3 e at most, in perchlorates, where our DFT code's match a calculation with all the electrons."}, "notes": ["Sites are numbered by element in the order of the structure's list, and are given only where an element's atoms differ by 0.05 e or more.", "A Bader charge is not an oxidation state: in a salt it's usually smaller, and in an alloy it also counts how the atoms share the space.", "Our own script averages the atoms' charges, and gives any maximum of the density on a bond between two like atoms of a non-metal or metalloid to those atoms.", "The remaining notes are on the crystal's structure and ground state.", "r²SCAN+U+rVV10 can choose the wrong magnetic order, or give one to a crystal that really has none."], "caution": "The crystal's structure or ground state is in some doubt; see the notes after the results.", "values": {"mean_charges_e": {"Mo": 2.12, "N": -0.88, "Cl": -0.48}, "charges_of_unlike_sites_e": {"Mo1": 2.05, "Mo2": 2.05, "Mo3": 2.19, "Mo4": 2.19, "Cl1": -0.44, "Cl2": -0.55, "Cl3": -0.44, "Cl4": -0.44, "Cl5": -0.55, "Cl6": -0.42, "Cl7": -0.55, "Cl8": -0.54, "Cl9": -0.44, "Cl10": -0.54, "Cl11": -0.42, "Cl12": -0.43, "Cl13": -0.43, "Cl14": -0.54}, "mean_basin_volumes_Å3": {"Mo": 11.8, "N": 15.4, "Cl": 30.6}}, "structure": {"cell": {"a": 9.055, "b": 10.03, "c": 12.803, "alpha": 101.59, "beta": 110.77, "gamma": 99.58}, "sites": [["Mo", "2i", 0.0287, 0.4249, 0.2313], ["Mo", "2i", 0.1318, 0.9265, 0.8323], ["Mo", "2i", 0.3562, 0.0702, 0.6745], ["Mo", "2i", 0.4494, 0.5687, 0.2699], ["N", "2i", 0.2535, 0.0044, 0.7502], ["N", "2i", 0.2514, 0.5027, 0.2506], ["Cl", "2i", 0.0331, 0.9247, 0.1924], ["Cl", "2i", 0.0213, 0.2232, 0.0811], ["Cl", "2i", 0.0567, 0.5736, 0.4001], ["Cl", "2i", 0.0844, 0.4589, 0.8981], ["Cl", "2i", 0.0958, 0.2493, 0.347], ["Cl", "2i", 0.1758, 0.956, 0.4907], ["Cl", "2i", 0.2528, 0.7251, 0.8103], ["Cl", "2i", 0.2481, 0.2748, 0.6845], ["Cl", "2i", 0.327, 1.0434, 1.0118], ["Cl", "2i", 0.4047, 0.7493, 0.1562], ["Cl", "2i", 0.422, 0.5461, 0.6055], ["Cl", "2i", 0.4487, 0.4335, 0.1047], ["Cl", "2i", 0.4641, 0.0652, 0.3106], ["Cl", "2i", 0.4823, 0.7729, 0.4213]], "relaxed_in": "r²SCAN+U+rVV10 (U = 2.7 eV on Mo)", "starting_structure": "a measured one from the Crystallography Open Database"}, "ground_state": {"method": "r²SCAN+U+rVV10", "program": "our DFT code", "energy_above_hull_meV_per_atom": 229, "magnetic_order": "ferromagnetic"}, "notes_on_the_results": {"notes": ["The remaining notes are on the crystal's structure and ground state.", "The crystal's relaxation moved far from the starting structure.", "A U works against bonds between atoms of Mo or W, and favours moments in their place. In this crystal, atoms of Mo or W have moments, and their polyhedra share edges or faces. Not all such neighbours really bond. But if these do, their moments, their couplings and the gap may be false, and a form with shorter bonds may be more stable.", "The gap in r²SCAN+U+rVV10 may be too narrow, but a U on Mo or W can also open a gap in a crystal that is really a metal."]}, "run_times": {"this_property": ["Our DFT code, r²SCAN+U+rVV10 single point with Bader charges (40 atoms, 48 k-points, spin-polarised): 3.8 min on 16 vCPUs (AMD EPYC)."]}}